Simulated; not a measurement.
{"formula": "LaGaO3", "space_group": "Pm-3m", "property": "shifts of the vibrations at Γ with pressure", "method": {"name": "harmonic modes at Γ, from force constants by perturbation theory in r²SCAN, in cells with 2% less and more volume, with the shape and atoms relaxed", "program": "The DFT code, with our own scripts for the modes and their slopes", "known_error": "In our tests on 14 insulators without moments, half of 62 measured slopes, all under 10 cm⁻¹ per GPa, were met within 0.4, and nine in ten within 1.1."}, "notes": ["A Grüneisen parameter is −d ln ν/d ln V, and a slope is that times the frequency over the bulk modulus, both at zero pressure and 0 K.", "In our tests, two codes' Grüneisen parameters differed by up to 0.15 for lines above 170 cm⁻¹, and mostly by up to 0.4 for those from 90 to 150, and none under 90 was compared. For a line near 90 cm⁻¹ that pressure softens fast, they were −5.9 and −4.4.", "Polar modes are taken at their transverse frequencies.", "The remaining notes are on the crystal's structure and ground state.", "The gap in r²SCAN is typically 20 to 30% too narrow, by our tests."], "caution": "Some of these results are doubtful; see the notes after them.", "values": {"highest_mode_slope_cm-1_per_GPa": 6.5, "highest_mode_gruneisen_parameter": 1.98, "least_gruneisen_parameter_of_modes_from_50_cm-1": 1.17, "modes": [{"frequency_cm-1": 83, "symmetry": "T1u", "allowed_in": "infrared", "gruneisen_parameter": 12.4, "slope_cm-1_per_GPa": 5.2, "kinetic_energy_and_motion": "O 43%, La 42%"}, {"frequency_cm-1": 207, "symmetry": "T2u", "allowed_in": "neither Raman nor infrared", "gruneisen_parameter": 1.91, "slope_cm-1_per_GPa": 2.0, "kinetic_energy_and_motion": "O 100%"}, {"frequency_cm-1": 269, "symmetry": "T1u", "allowed_in": "infrared", "gruneisen_parameter": 1.17, "slope_cm-1_per_GPa": 1.6, "kinetic_energy_and_motion": "Ga 53%, O 44%"}, {"frequency_cm-1": 655, "symmetry": "T1u", "allowed_in": "infrared", "gruneisen_parameter": 1.98, "slope_cm-1_per_GPa": 6.5, "kinetic_energy_and_motion": "O 95%; stretches Ga–O"}], "bulk_modulus_GPa": 200}, "measured": ["Measured on LaGaO3 (Pnma): bulk modulus 165 GPa (second-order Birch-Murnaghan fit to published V-P data).", "Measured on LaGaO3 (Pnma): bulk modulus 172 GPa (isothermal equation of state from diffraction to 2.2 GPa)."], "structure": {"cell": {"a": 3.878}, "sites": [["La", "1a", 0, 0, 0], ["Ga", "1b", 0.5, 0.5, 0.5], ["O", "3c", 0, 0.5, 0.5]], "relaxed_in": "r²SCAN", "starting_structure": "a calculated one from the Materials Project"}, "ground_state": {"method": "r²SCAN", "program": "dft", "energy_above_hull_meV_per_atom": 40, "magnetic_order": "none"}, "notes_on_the_results": {"notes": ["Its harmonic spectrum, by frozen waves, has a mode of 202i cm⁻¹ at R, so the crystal may distort at 0 K, and all of this is for the undistorted structure.", "The remaining notes are on the crystal's structure and ground state.", "The crystal lies 40 meV per atom above another structure of this formula, a measured one (COD 1526869) in space group Pnma."]}, "run_times": {"this_property": ["r²SCAN relaxation in a fixed cell, 3 runs (5 atoms, 686 k-points, 1 step): 5 to 9 s each on 4 vCPUs (AMD EPYC), summing to 20 s.", "r²SCAN DFPT Γ-point phonons with their ground state, 3 runs (5 atoms, 256 k-points): 12 to 13 s each on 4 vCPUs (AMD EPYC), summing to 38 s.", "Together these used 3.9 vCPU-minutes."]}}